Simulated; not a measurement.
{"formula": "FeC6H2O4N2·2H2O", "space_group": "P-1", "property": "a calculation that gave no result", "of": {"calculation": "a calculation of field gradients", "settings": {"element": "N", "spin_orbit": false}}, "method": {"name": "a calculation of field gradients, for the crystal as relaxed in r²SCAN+rVV10", "program": "dft"}, "notes": ["The remaining notes are on the crystal's structure and ground state.", "Without a U, the gap in r²SCAN+rVV10 of a compound with moments on an open d shell can be several times too narrow.", "r²SCAN+rVV10 can choose the wrong magnetic order, or give one to a crystal that really has none."], "structure": {"cell": {"a": 4.98, "b": 6.353, "c": 6.96, "alpha": 99.25, "beta": 103.41, "gamma": 111.9}, "sites": [["Fe", "1a", 0, 0, 0], ["C", "2i", 0.0964, 0.875, 0.3841], ["C", "2i", 0.1072, 0.8574, 0.5809], ["C", "2i", 0.2172, 0.7448, 0.2549], ["O", "2i", 0.1936, 0.7762, 0.0751], ["O", "2i", 0.3356, 0.6231, 0.328], ["O", "2i", 0.4326, 0.2899, 0.125], ["N", "2i", 0.0126, 0.9833, 0.6994], ["H", "2i", 0.2004, 0.7451, 0.6443], ["H", "2i", 0.4207, 0.6856, 0.9508], ["H", "2i", 0.4298, 0.4375, 0.1955]], "relaxed_in": "r²SCAN+rVV10", "starting_structure": "a measured one from the Crystallography Open Database"}, "ground_state": {"method": "r²SCAN+rVV10", "program": "dft", "energy_above_hull_meV_per_atom": 147, "magnetic_order": "antiferromagnetic"}, "notes_on_the_results": {"notes": ["The electrons settled in another state when they were calculated again.", "The remaining notes are on the crystal's structure and ground state.", "Its volume ends 8% smaller than in the measured structure from which it began. The calculation leaves out thermal and zero-point expansion."]}, "run_times": {"this_calculation": ["r²SCAN+rVV10 single point with electric field gradients, 3 runs (42 atoms, 280 k-points, spin-polarised): 2.2 to 2.9 min each on 16 vCPUs (AMD EPYC), summing to 7.9 min."]}}